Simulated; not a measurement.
{"formula": "As2Se3", "space_group": "C2/m", "property": "Seebeck coefficient against doping and temperature", "of": {"carriers": "electrons"}, "method": {"name": "Boltzmann equation at a constant relaxation time, on r²SCAN's bands with spin–orbit coupling and without rVV10", "program": "The DFT code and BoltzTraP2 26.3.1", "known_error": "In our tests on 18 doped crystals with gaps under 1 eV in r²SCAN, it missed 76 measured coefficients by 24 μV/K in the median, and nine in ten by under 100. Our checks add no k-points between the lines that a note describes, so a value can occasionally be off by several times what they show, above all where many bands cross near an edge, as in a supercell."}, "notes": ["Each mass is that of one parabolic band with as many electrons and the same conductivity or Seebeck coefficient. Those are of the electrons alone, and count the undoped crystal's own among them.", "While one sign of carrier conducts, the coefficient depends on how the relaxation time changes with energy, and not on its length. The second set of values has scattering in proportion to the density of states, which in doped crystals missed measurements by more, nearly always falling short, and sometimes had the wrong sign.", "Doping only moves the Fermi level in the static crystal's bands, which is crude at 10²¹ per cm³. Phonon drag and polarons are left out, and whether the crystal can be so doped or so heated isn't calculated.", "The remaining notes are on the crystal's structure and ground state.", "The measured crystal that matches it was made under high pressure, and may be only metastable at normal pressure.", "A real form can lie above another if it is made at high pressure or temperature. DFT can also misrank two forms, as r²SCAN puts rutile above anatase, and hcp Co above bcc."], "caution": "Some of these results are doubtful; see the notes after them.", "values": {"net_doping_per_cm3": [1e+18, 1e+19, 1e+20, 1e+21], "seebeck_coefficient_microvolt_per_K": {"300 K": [-443, -248, -84, -37], "600 K": [-533, -342, -165, -69], "900 K": [-315, -392, -227, -99]}, "seebeck_coefficient_with_scattering_by_density_of_states_microvolt_per_K": {"300 K": [-397, -205, -34, -15], "600 K": [-475, -279, -94, -26], "900 K": [-410, -328, -146, -40]}, "seebeck_coefficient_by_axis_microvolt_per_K": {"best conducting": {"300 K": [-449, -254, -93, -28], "600 K": [-543, -351, -172, -56], "900 K": [-349, -397, -226, -82]}, "second": {"300 K": [-429, -233, -58, -61], "600 K": [-504, -312, -131, -105], "900 K": [-264, -362, -203, -139]}, "third": {"300 K": [null, null, null, -48], "600 K": [null, null, null, -81], "900 K": [null, null, null, -112]}}, "conductivity_over_relaxation_time_1e18_per_ohm_m_s": {"300 K": [0.14, 1.4, 11, 55], "600 K": [0.11, 1.0, 8.9, 54], "900 K": [0.27, 0.87, 7.6, 53]}, "conductivity_over_relaxation_time_by_axis_1e18_per_ohm_m_s": {"best conducting": {"300 K": [0.26, 2.5, 21, 120], "600 K": [0.21, 2.0, 18, 110], "900 K": [0.53, 1.8, 16, 100]}, "second": {"300 K": [0.15, 1.5, 9.7, 35], "600 K": [0.098, 0.94, 7.1, 37], "900 K": [0.22, 0.69, 5.6, 39]}, "third": {"300 K": [null, null, null, 16], "600 K": [null, null, null, 17], "900 K": [null, null, null, 17]}}, "undoped_seebeck_coefficient_microvolt_per_K": {"600 K": -342, "900 K": -242}, "undoped_seebeck_coefficient_with_scattering_by_density_of_states_microvolt_per_K": {"600 K": -613, "900 K": -409}, "undoped_seebeck_coefficient_by_axis_microvolt_per_K": {"best conducting": {"600 K": -402, "900 K": -287}, "second": {"600 K": -299, "900 K": -186}, "third": {"600 K": null, "900 K": null}}, "undoped_conductivity_over_relaxation_time_1e18_per_ohm_m_s": {"600 K": 0.013, "900 K": 0.24}, "undoped_conductivity_over_relaxation_time_by_axis_1e18_per_ohm_m_s": {"best conducting": {"600 K": 0.024, "900 K": 0.46}, "second": {"600 K": 0.012, "900 K": 0.2}, "third": {"600 K": null, "900 K": 0.057}}, "undoped_carriers_of_each_sign_per_cm3": {"600 K": 9.3e+16, "900 K": 2.1e+18}, "fermi_level_above_the_conduction_band_bottom_eV": {"300 K": [-0.07, -0.01, 0.09, 0.32], "600 K": [-0.2, -0.08, 0.06, 0.31], "900 K": [-0.29, -0.18, 0.01, 0.3]}, "conductivity_mass_in_electron_masses": {"300 K": [0.2, 0.21, 0.26, 0.51], "600 K": [0.27, 0.27, 0.32, 0.52], "900 K": [0.34, 0.34, 0.37, 0.53]}, "seebeck_mass_in_electron_masses": {"300 K": [0.67, 0.67, 0.63, 1.2], "600 K": [0.71, 0.71, 0.75, 1.2], "900 K": [0.82, 0.82, 0.87, 1.2]}, "highest_power_factor_over_relaxation_time_1e10_W_per_m_K2_s": {"300 K": 10, "600 K": 27, "900 K": 52}, "doping_at_that_power_factor_per_cm3": {"300 K": 3e+19, "600 K": 7e+20, "900 K": 8e+20}, "seebeck_coefficient_at_that_power_factor_microvolt_per_K": {"300 K": -162, "600 K": -79, "900 K": -109}, "with_a_coefficient_of_at_least_100_microvolt_per_K": {"highest_power_factor_over_relaxation_time_1e10_W_per_m_K2_s": {"600 K": 26}, "doping_at_that_power_factor_per_cm3": {"600 K": 4e+20}, "seebeck_coefficient_at_that_power_factor_microvolt_per_K": {"600 K": -101}}, "gap_of_these_bands_eV": 0.75}, "structure": {"cell": {"a": 13.679, "b": 3.734, "c": 9.503, "beta": 94.74}, "sites": [["As", "4i", 0.1154, 0, 0.4328], ["As", "4i", 0.2955, 0, 0.8623], ["Se", "4i", 0.1309, 0, 0.9661], ["Se", "4i", 0.2728, 0, 0.3346], ["Se", "4i", 0.4665, 0, 0.7111]], "relaxed_in": "r²SCAN+rVV10", "starting_structure": "a measured one from the Crystallography Open Database"}, "ground_state": {"method": "r²SCAN+rVV10", "program": "dft", "energy_above_hull_meV_per_atom": 14, "magnetic_order": "none"}, "notes_on_the_results": {"notes": ["The undoped crystal's own electrons and holes change the coefficient by 10 μV/K or more up to 10¹⁹ per cm³ at 900 K, and the second set's often at heavier doping and lower temperature too. Those values hang on the gap, and on giving electrons and holes the same relaxation time. r²SCAN usually makes a gap too narrow. HSE06 gives these bands a gap of 1.03 eV.", "The bands have a gap of 0.75 eV, against a gap of 0.77 eV without spin–orbit coupling.", "Within 0.3 eV of their bottom, the conduction bands have minima at the zone-boundary point k = (1, 0, −0.5) (one valley), at the zone-boundary point k = (1, 0, −0.5) (one valley, 0.17 eV higher) and at the zone-boundary point k = (1, 0, 0) (one valley, 0.29 eV higher). Here k is in the reciprocal axes of the conventional cell. Valleys with a barrier of under 15 meV between them count as one. Where two bands cross, the interpolation can make the crossing look like a valley.", "The sums count the calculated bands' states within 1.2 eV of the band edges, with BoltzTraP2's limit on the Fermi function's argument (fd._FD_XMAX) set to 60. For the second set, our script finds the mean squared velocity at each energy in bins of 0.005 meV, on up to eight randomly shifted k-meshes.", "BoltzTraP2 interpolated the bands from 3,201 k-points that symmetry leaves distinct, and misses further points near the edges by about 1 meV. The crystal's lattice planes lie up to 9.5 Å apart, so each k-point near a band edge was put on a line of 16 across the zone, at right angles to those planes. As a check, the sums were repeated with lines of half as many, and with a Fourier series that is smoother from one line to the next, each time with other random shifts. That changes the given tables of Seebeck coefficients and conductivities by 5% or less, with a coefficient's size taken as at least 86 μV/K and at most 500. Any that it changes by over 5%, or doesn't give, is null, as is an axis's coefficient wherever its conductivity is. So is any mass or power factor that rests on one, or itself changes by over 10%, or whose best doping isn't settled.", "The undoped values hang on the gap, and the coefficient above all on the assumption that electrons and holes have the same relaxation time. At 600 K they hold only for a perfect crystal, since a real one's defects can outnumber so few carriers. At 300 K so few carriers cross the gap that they aren't given.", "The values without an axis are for grains of all orientations side by side. In so low a symmetry the axes are the conductivity's principal ones, which are found anew at each doping and temperature. It can conduct under 5% as well along the third as it does at best, so the coefficient there is of little use, and a few carriers of the other sign can set it.", "The highest power factor is sought among the dopings of 10¹⁷ to 10²¹ per cm³ that give the coefficient the carriers' own sign, and leave the Fermi level within 0.5 eV of the gap. At 600 K its coefficient is under 100 μV/K in size, so the carriers' own conduction of heat would leave a poor thermoelectric.", "The remaining notes are on the crystal's structure and ground state.", "The crystal lies 14 meV per atom above another structure of this formula, a measured one (COD 9011471) in space group P2_1/c, whose strongest bonds, judged by their lengths, form layers.", "At its size, the gap in r²SCAN+rVV10 is typically 20 to 40% too narrow, by our tests, and can be under half the real one."]}, "run_times": {"this_property": ["r²SCAN single point, 2 runs (10 atoms): 6 s (40 k-points) and 14 s (160 k-points) on 4 vCPUs (AMD EPYC).", "r²SCAN single point with band energies, 2 runs (10 atoms, 108 k-points): 7 s (bands at 67 k-points) and 11 s (bands at 157 k-points) on 16 vCPUs (AMD EPYC).", "r²SCAN single point with band energies, 4 runs (10 atoms, 108 k-points): from 9 s (bands at 10 k-points) to 18 s (bands at 55 k-points) on 4 vCPUs (AMD EPYC), summing to 53 s.", "r²SCAN+SOC single point with band energies (10 atoms, 96 k-points, bands at 50 k-points): 3 s on one H100 GPU.", "r²SCAN+SOC single point with band energies, 15 runs (10 atoms, 96 k-points): from 31 s (bands at 132 k-points) to 3.8 min (bands at 232 k-points) on 16 vCPUs, summing to 30 min.", "BoltzTraP2, band interpolation and Boltzmann transport, 2 runs (10 atoms, 10 bands): 1.9 min (2,080 irreducible k-points) and 4.3 min (3,201 irreducible k-points) on 16 vCPUs (AMD EPYC).", "BoltzTraP2, band interpolation and Boltzmann transport (10 atoms, 10 bands, 3,201 irreducible k-points): 2.6 min on 4 vCPUs (AMD EPYC).", "BoltzTraP2, band interpolation and search for valleys (10 atoms, 10 bands, 660 irreducible k-points): 18 s on 4 vCPUs (Intel Xeon).", "Together these used 9.9 vCPU-hours and 3 s of an H100."]}}